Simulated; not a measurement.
{"formula": "BiMgO3", "space_group": "R-3", "property": "band gap under pressure", "method": {"name": "r²SCAN, from cells of slightly less and more volume with the shape and atoms relaxed, at 0 K", "program": "dft", "known_error": "In our tests of r²SCAN on nine mostly stiff crystals without moments, the gap's dE/d ln V was on average 1.0 eV from the measured one and its dE/dP 7 meV per GPa, though a soft crystal's error per GPa can be many times that."}, "notes": ["The slopes leave out spin–orbit coupling, which can change them.", "The remaining notes are on the crystal's structure and ground state.", "The gap in r²SCAN is typically 20 to 30% too narrow, by our tests."], "caution": "The crystal's structure or ground state is in some doubt; see the notes after the results.", "structure": {"cell": {"a": 5.568, "c": 15.047}, "sites": [["Bi", "3a", 0, 0, 0], ["Bi", "3b", 0, 0, 0.5], ["Mg", "6c", 0, 0, 0.1986], ["O", "18f", 0.0157, 0.2981, 0.9088]], "relaxed_in": "r²SCAN", "starting_structure": "a guess, made by putting other elements into another crystal's structure, and relaxing or resizing it with learned potentials"}, "values": {"gap_slope_with_pressure_meV_per_GPa": 30.1, "gap_slope_with_log_volume_eV": -3.97, "least_direct_gap_slope_with_log_volume_eV": -4.84, "hydrostatic_bulk_modulus_GPa": 132}, "ground_state": {"method": "r²SCAN", "program": "dft", "energy_above_hull_meV_per_atom": 99, "band_gap_eV": 1.19, "band_gap_with_spin_orbit_eV": 1.14, "magnetic_order": "none"}, "notes_on_the_results": {"notes": ["With 2% less and more volume (steps of 0.02 in ln V), and the shape and atoms relaxed, the pressure changes by +2.77 and −2.52 GPa, which is a bulk modulus of 132 GPa. Each 1% of volume changes a by 0.31% and c by 0.38%.", "The r²SCAN gap changes by +77 meV when squeezed and by −82 meV when stretched, so dE/d ln V is −3.97 eV and dE/dP is 30.1 meV per GPa.", "The least direct gap changes by +95 meV when squeezed and by −99 meV when stretched, so its dE/d ln V is −4.84 eV and its dE/dP is 36.6 meV per GPa.", "The remaining notes are on the crystal's structure and ground state.", "Learned potentials relaxed some other structures of this formula and put them higher, and DFT didn't calculate them, so one may still be lower."]}, "run_times": {"this_property": ["r²SCAN relaxation in a fixed cell, 5 runs (10 atoms, 7×7×7 k-mesh): from 6 s (1 step) to 15 s (6 steps) on 16 vCPUs (AMD EPYC), summing to 45 s.", "r²SCAN single point with band energies, 3 runs (10 atoms, 4×4×4 k-mesh): from 8 s to 9 s (both of those: bands at 55 k-points) on 4 vCPUs (AMD EPYC), summing to 25 s.", "Together these used 14 vCPU-minutes."]}}